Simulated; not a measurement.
{"formula": "LaYUO6", "space_group": "P-31c", "property": "electric field gradients and quadrupole couplings", "method": {"name": "r²SCAN", "program": "dft", "known_error": "In our tests on 74 crystals, 83 quadrupole couplings of various elements lay typically 10% from the measured ones, and within 25% four times in five, though small ones can be far off."}, "notes": ["The gradients are for atoms at rest. Vzz is the tensor's principal value of largest size. A coupling is the size of eQVzz/h, for the isotope's tabulated quadrupole moment Q (Stone, IAEA, INDC(NDS)-0833, 2021). The gradients are calculated with harder PAW data than usual, which can change the gradients at elements other than U by about a tenth.", "Spin–orbit coupling is left out, which can move the gradients at and beside U. In our tests it moved some heavy elements' by next to nothing, and Bi's in Bi₂Se₃ by over half.", "The remaining notes are on the crystal's structure and ground state.", "Where empty 5f levels set the gap, that in r²SCAN can be far narrower than a hybrid functional's, and we haven't tested it against measurement.", "With spin–orbit coupling a gap in r²SCAN is usually too narrow, so it needn't be nearer the real one than the gap without."], "structure": {"cell": {"a": 5.822, "c": 9.788}, "sites": [["La", "2b", 0, 0, 0], ["Y", "2c", "1/3", "2/3", 0.25], ["U", "2d", "2/3", "1/3", 0.25], ["O", "12i", 0.0225, 0.3665, 0.6385]], "relaxed_in": "r²SCAN", "starting_structure": "a calculated one from the Alexandria database"}, "values": {"sites": {"La": {"Vzz_1e21_V_per_m2": 5.39, "asymmetry": 0.0, "isotope": "139La", "quadrupole_coupling_size_MHz": 26.9, "highest_NQR_line_MHz": 5.76}, "Y": {"Vzz_1e21_V_per_m2": 8.6, "asymmetry": 0.0}, "U": {"Vzz_1e21_V_per_m2": 39.9, "asymmetry": 0.0, "Vzz_axis": "along c"}, "O": {"Vzz_1e21_V_per_m2": 1.31, "asymmetry": 0.43, "isotope": "17O", "quadrupole_coupling_size_MHz": 0.812, "highest_NQR_line_MHz": 0.235}}}, "ground_state": {"method": "r²SCAN", "program": "dft", "energy_above_hull_meV_per_atom": 108, "magnetic_order": "none"}, "run_times": {"this_property": ["r²SCAN single point with electric field gradients (18 atoms, 196 k-points, 800 eV cutoff): 71 s on 4 vCPUs (Intel Xeon)."]}}